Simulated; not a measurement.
{"formula": "PtIn6Ge2", "space_group": "P-62m", "property": "optical response and colour of a metal", "method": {"name": "r²SCAN", "program": "dft", "known_error": "In our tests on 21 metals, its reflectance near 633 nm missed the measured one by 4 percentage points in the median, but by 19 to 28 in copper, TiN and AuAl₂, and in an earlier test by 38 in VN."}, "notes": ["The spectrum is that of independent particles, without local fields or spin–orbit coupling. The free electrons' damping isn't calculated, but taken as 0.1 eV. The transitions between bands are smeared by 0.1 eV, and their lifetimes, which would smooth peaks and dips, are left out.", "A reflectance is a flat surface's at normal incidence, and the colour is that of its mirror reflection in daylight. They and ε are means over polarisations. The film is free-standing and has that mean ε, and the sunlight is AM1.5G. The sphere is far smaller than the wavelength, and a value for a range is a mean over photon energy.", "The lowest plasmon is taken as the first energy at which ε₁ rises through zero with an ε₂ under 2, or under 5 if that zero is sharp. The strongest peak of energy loss can lie far higher. Over 8 eV ε₁ often grazes zero, so the plasmon can be many eV wide, and another zero could have counted. Its energy hasn't been tested against measurement."], "values": {"unscreened_plasma_energy_of_free_electrons_eV": 5.48, "least_unscreened_plasma_energy_over_polarisations_eV": 5.2, "polarisation_of_plasmon_and_onset": "along c", "lowest_plasmon_eV": 12.75, "interband_onset_eV": null, "reflectance_percent": {"450 nm": 75, "550 nm": 75, "633 nm": 75, "650 nm": 75}, "permittivity_at_633_nm": {"ε1": -23, "ε2": 31}, "interband_ε2": {"0.5 eV": 104, "0.75 eV": 88, "1 eV": 87, "1.25 eV": 67, "1.5 eV": 53, "2 eV": 30, "3 eV": 14, "5 eV": 3.9}, "plasmonic_quality_−ε1/ε2_at_633_nm": 0.75, "colour_CIELAB": {"L*": 89, "a*": -1, "b*": 0, "C*": 1}, "sunlight_absorbed_by_an_opaque_piece_percent": 23, "daylight_through_a_10_nm_film_percent": 12, "width_of_hyperbolic_range_eV": 0.0, "absorption_of_a_small_sphere_in_water_um2_per_um3": {"400 to 700 nm": 8.4, "700 to 1350 nm": 2.0}, "mean_interband_ε2_from_800_to_2500_nm": 79}, "structure": {"cell": {"a": 7.44, "c": 4.243}, "sites": [["Pt", "1a", 0, 0, 0], ["In", "3f", 0.3864, 0, 0], ["In", "3g", 0.7463, 0, 0.5], ["Ge", "2d", "1/3", "2/3", 0.5]], "relaxed_in": "r²SCAN", "starting_structure": "a calculated one from the Alexandria database"}, "ground_state": {"method": "r²SCAN", "program": "dft", "energy_above_hull_meV_per_atom": 107, "magnetic_order": "none"}, "notes_on_the_results": {"notes": ["The free electrons' plasma energy is 5.48 eV (5.2 across c and 6.0 along c). The plasmon is given for light polarised along c, where the crystal conducts best. With the transitions between bands, the lowest plasmon lies at 12.75 eV, where that polarisation's ε₁ rises through zero and ε₂, with the free electrons' part, is 0.35.", "For light polarised along c, the ε₂ of the transitions between bands is already over 1 at 0.3 eV, the lowest energy that is looked at, so no onset is given. A clear window, in which it stays under 1 just above the plasmon, is looked for only where the plasmon lies under 5 eV.", "At 633 nm, depending on the polarisation, it reflects 78% across c and 69% along c, a contrast of 9 points.", "The absorption of a small sphere of it in water has no strong, clear peak between 0.5 and 5 eV, but rises to 92 μm² per μm³ by 5 eV. The sphere's plasmon needs ε₁ near −3.5 and a small ε₂.", "From 0.70 eV to 0.91 eV, ε₁ is negative for one polarisation and positive for another. But to count as hyperbolic it has to be larger in size than ε₂ in both, and no such range is 0.05 eV wide. Within that stretch it comes nearest at 0.80 eV, where ε is 7.7 + 98i across c and −63 + 82i along c."]}, "run_times": {"this_property": ["r²SCAN single point with independent-particle optics (9 atoms, 360 k-points, 127 bands, k·p interpolation between the k-points): 2.4 min on 4 vCPUs (Intel Xeon)."]}}